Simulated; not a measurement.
{"formula": "CuB2O4", "space_group": "I-42d", "property": "the electronic permittivity and Born charges in a chosen functional, on the same structure", "method": {"name": "the electrons' response, starting from the crystal as relaxed in r²SCAN", "program": "our DFT code", "settings": {"functional": "pbesol"}, "run_in": "PBEsol", "as_run": ["Our DFT code calculated the response to a field by perturbation theory in PBEsol, on the structure from r²SCAN, in its magnetic order and averaged over that order's domains."], "by_quantity": ["birefringence: PBEsol, on the structure from r²SCAN, of the electrons alone, at long wavelengths; in size", "electronic permittivity: PBEsol, on the structure from r²SCAN", "refractive index: PBEsol, on the structure from r²SCAN, of the electrons alone, at long wavelengths"], "in_general": "Perturbation theory in the chosen functional, with no U, gives the electrons' response to a uniform field, with local fields and exchange and correlation. The structure and magnetic order stay the ground state's, so a difference between functionals is the electrons' alone. Against about 20 crystals' measurements, the mean permittivity in PBEsol was typically 10% high, in r²SCAN 4% high and in HSE06 2% off, more at narrow gaps. Our DFT code, or in a repeat VASP, gives the permittivity and the Born charges, and our own scripts impose the crystal's symmetry and the charges' sum rule, and take square roots for the indices."}, "structure": {"cell": {"a": 11.483, "c": 5.626}, "sites": [["Cu", "4a", 0, 0, 0], ["Cu", "8d", 0.4182, 0.25, 0.125], ["B", "8d", 0.9995, 0.25, 0.125], ["B", "16e", 0.1477, 0.6851, 0.4473], ["O", "8d", 0.2528, 0.25, 0.125], ["O", "8d", 0.5837, 0.25, 0.125], ["O", "16e", 0.0697, 0.6588, 0.2448], ["O", "16e", 0.074, 0.1879, 0.2979]], "relaxed_in": "r²SCAN", "starting_structure": "a measured one from the Crystallography Open Database"}, "values": {"electronic_permittivity_in_PBEsol": 5.12, "refractive_index_in_PBEsol": 2.263, "birefringence_in_PBEsol": 0.272}, "notes_on_the_results": {"notes": ["Our DFT code calculated the response to a field by perturbation theory in PBEsol, on the structure from r²SCAN, in its magnetic order and averaged over that order's domains.", "Electronic permittivity ε∞, with the ions held: 5.52 in the plane of a and b and 4.32 along c, with a mean of 5.12. Well below the gap and above the vibrations, the mean gives a refractive index of 2.263, and the birefringence is 0.272, with the lower index for a field along c.", "Born charges in e, as means over directions, with their range over an element's sites: Cu +1.80 to +1.81, B +2.43 to +2.49, O −1.73 to −1.61."]}, "run_times": {"this_calculation": ["Our DFT code, PBEsol single point (42 atoms, 81 k-points, spin-polarised): 24 s on 16 vCPUs (AMD EPYC).", "Our DFT code, PBEsol DFPT permittivity and Born charges with their ground state (42 atoms, 81 k-points, 160-point k-mesh for the field's response in a reduced basis, spin-polarised): 12 min on 32 vCPUs (Intel Xeon).", "Together these used 6.4 vCPU-hours."]}}